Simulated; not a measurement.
{"formula": "LaPtGa2Ge", "space_group": "I4mm", "property": "surface energy and work function", "of": {"face": "(0 0 1)", "terminations": ["half a plane of La, with Ge at 0.84 Å beneath it as cut", "half a plane of La, with Pt at 1.60 Å beneath it as cut"]}, "method": {"name": "r²SCAN on a slab", "program": "dft", "known_error": "In our r²SCAN tests, work functions were 0.2 eV too low on average and up to 0.7 (37 faces of 16 crystals), and five elements' mean surface energies within 21% of measurement; compounds' are untested."}, "notes": ["The surface stress is rough: in our test on one face of a metal, it went from 0.8 to 1.9 N/m with the mesh and the thickness.", "The cut leaves half of one plane on each side, and a face that ends in a whole plane can have very different values.", "The cut breaks 20.9 La–Ga (3.33 to 3.52 Å), 10.5 La–Ge (3.20 Å), 10.5 La–Pt (3.48 Å) and 5.2 Pt–Ge (2.44 Å) bonds per nm², for the two new faces together.", "The slab's two sides differ, so its energy and stress are their means, and any pair of numbers is in the order of the terminations.", "The slab is bare and stoichiometric. A learned potential (PET-OMat) chose its cut and starting positions, from which r²SCAN relaxed it, with its middle held. A reconstruction may have been missed, and no other thickness was tried.", "The values leave out spin–orbit coupling."], "caution": "Some of these results are doubtful; see the notes after them.", "structure": {"cell": {"a": 4.372, "c": 10.539}, "sites": [["La", "2a", 0, 0, 0], ["Pt", "2a", 0, 0, 0.3484], ["Ga", "4b", 0, 0.5, 0.238], ["Ge", "2a", 0, 0, 0.58]], "relaxed_in": "r²SCAN", "starting_structure": "a guess, made by putting other elements into another crystal's structure, and relaxing or resizing it with learned potentials", "slab": {"atoms": 30, "thickness_A": 15.8, "surface_cell": {"a": 4.37, "b": 8.74, "gamma": 90.0}}}, "values": {"mean_surface_energy_J_per_m2": 1.46, "work_function_eV": [3.12, 2.78], "mean_tensile_surface_stress_averaged_over_directions_N_per_m": 1.2, "outer_atoms_move_out_from_slab_middle_A": [{"La": -0.25}, {"La": -0.72}]}, "ground_state": {"method": "r²SCAN", "program": "dft", "energy_above_hull_meV_per_atom": 0, "magnetic_order": "none"}, "notes_on_the_results": {"notes": ["Relaxing moves Ga atoms by up to 1.8 Å, so the values are of a face that has rearranged, and may no longer end as it was cut.", "Another cut of this face gives 1.44 J/m², as the mean of its two sides."]}, "run_times": {"this_property": ["The learned potential PET-OMat, first guess at the structure, which DFT may not use (5 atoms): 7 s on 4 vCPUs (AMD EPYC).", "The learned potential PET-OMat, screening and relaxations of candidate slabs, 3 runs (at most 112 atoms): from 32 s (1 face) to 2.7 min (12 faces) on 16 vCPUs (AMD EPYC), summing to 3.8 min.", "r²SCAN relaxation in a fixed cell, 5 runs (cell with vacuum): from 20 s (15 atoms, 81 k-points, 5 steps) to 2.4 min (40 atoms, 30 k-points, 6 steps) on 16 vCPUs (AMD EPYC), summing to 6.9 min.", "r²SCAN single point, 6 runs: from 30 s (10 atoms, 1,183 k-points) to 2.3 min (40 atoms, 63 k-points, cell with vacuum) on 16 vCPUs, summing to 6.4 min.", "r²SCAN single point, 4 runs: from 18 s (5 atoms, 13×13×13 k-mesh) to 86 s (5 atoms, 2,025 k-points) on 4 vCPUs (AMD EPYC), summing to 3.6 min.", "Together these used 4.8 vCPU-hours.", "These runs were for 5 cuts of its faces together."]}}